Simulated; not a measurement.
{"formula": "Mn2Pt3Cu3", "space_group": "Pmmm", "property": "Bader charges", "method": {"name": "r²SCAN, with Bader's analysis of the density", "program": "our DFT code", "known_error": "In our tests on over 100 crystals, our DFT code's and VASP's mean charges of an element differed by 0.01 e in the median, and by about 0.3 e at most, in perchlorates, where our DFT code's match a calculation with all the electrons."}, "notes": ["Sites are numbered by element in the order of the structure's list, and are given only where an element's atoms differ by 0.05 e or more.", "A Bader charge is not an oxidation state: in a salt it's usually smaller, and in an alloy it also counts how the atoms share the space.", "Our own script averages the atoms' charges, and gives any maximum of the density on a bond between two like atoms of a non-metal or metalloid to those atoms.", "Electrons between the atoms, as in an electride, count as an atom's unless the density has a maximum there.", "The values leave out spin–orbit coupling.", "The remaining notes are on the crystal's structure and ground state.", "r²SCAN can give a metal moments that are too large, or that the real one lacks, and can choose the wrong order."], "caution": "The crystal's structure or ground state is in some doubt; see the notes after the results.", "structure": {"cell": {"a": 3.888, "b": 3.88, "c": 7.282}, "sites": [["Mn", "2q", 0, 0, 0.2518], ["Pt", "1b", 0.5, 0, 0], ["Pt", "1d", 0.5, 0, 0.5], ["Pt", "1e", 0, 0.5, 0], ["Cu", "1g", 0, 0.5, 0.5], ["Cu", "2t", 0.5, 0.5, 0.2546]], "relaxed_in": "r²SCAN", "starting_structure": "a calculated one from the Alexandria database"}, "values": {"mean_charges_e": {"Mn": 0.97, "Pt": -0.79, "Cu": 0.14}, "charges_of_unlike_sites_e": {"Pt1": -0.65, "Pt2": -1.01, "Pt3": -0.71, "Cu1": 0.06, "Cu2": 0.19}, "mean_basin_volumes_Å3": {"Mn": 10.1, "Pt": 18.4, "Cu": 11.5}}, "ground_state": {"method": "r²SCAN", "program": "our DFT code", "energy_above_hull_meV_per_atom": 53, "magnetic_order": "antiferromagnetic", "kind_of_order_is_decided_in_this_method": false}, "notes_on_the_results": {"notes": ["The remaining notes are on the crystal's structure and ground state.", "The magnetic order is undecided, since the lowest states are too close to rank with confidence."]}, "run_times": {"this_property": ["Our DFT code, r²SCAN single point with Bader charges (16 atoms, 400 k-points, spin-polarised): 47 s on 16 vCPUs (AMD EPYC)."]}}